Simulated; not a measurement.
{"formula": "LaCo4Si4", "space_group": "I4/m", "property": "orbital make-up of the electronic states", "method": {"name": "r²SCAN, with Löwdin's projections of the states", "program": "our DFT code", "known_error": "In our tests on 61 crystals, our DFT code and VASP agreed within 0.05 eV on a centre and 1 point on a share nine times in ten, but another choice of orbitals often changes a share by 10 to 60% of itself, and typically moves a centre by 0.1 eV, or by 0.3 for an early metal's d and 0.7 for a metal's p."}, "notes": ["Our DFT code projects the states on free atoms' orbitals, made orthogonal by Löwdin's method, and our own script averages over energy, so counts and shares are approximate.", "A shell's centre is the mean energy of the middle 80% of its filled states, over all its element's atoms, and its marks are the means around their 10% and 90% points. Its count includes its share of the bonds, so a formally empty shell has one too.", "Energies are from the Fermi level, and states are counted down to −12 eV, or −17 for La 5d and Si 3p. A shell may have gaps between its marks, so its centre is a mean and needn't be a level. Weight in a distant band can pull a mark far out, and the centre too.", "Densities of states are of both spins, and are converged to about 5%, except beside narrow peaks and in dips. Those at the Fermi level are averaged over about 0.1 eV, so beside a steep edge they take in its tail.", "The rest of the states lies in shells that aren't named, such as most elements' outer s, or in no orbital, as between the atoms. Most metals' empty p shells aren't projected on, so their neighbours' counts and shares take in part of that weight.", "The d shell of La is wide enough to take in part of the neighbours' states, so its weight in the filled states and at the Fermi level can be too high.", "The f shell of La is empty in the free atom, so its count is mixed in from other states, and its weight in the filled states and at the Fermi level depends much on the projection.", "The remaining notes are on the crystal's structure and ground state.", "r²SCAN puts the magnetic metals Cr, Fe and Co too low in energy beside many of their compounds, so one that has been made can seem unstable, most of all where that element is among its competing phases.", "r²SCAN can give a metal moments that are too large, or that the real one lacks, and can choose the wrong order."], "caution": "The crystal's structure or ground state is in some doubt; see the notes after the results.", "values": {"filled_shells": {"La 5d": {"electrons_per_atom": 2.4, "centre_eV": -3.13, "lower_mark_eV": -8.9, "upper_mark_eV": -0.5}, "La 4f": {"electrons_per_atom": 0.2, "centre_eV": -2.04, "lower_mark_eV": -6.1, "upper_mark_eV": -0.4}, "Co 3d": {"electrons_per_atom": 8.0, "centre_eV": -2.47, "lower_mark_eV": -4.6, "upper_mark_eV": -1.0}, "Si 3p": {"electrons_per_atom": 2.8, "centre_eV": -4.28, "lower_mark_eV": -8.0, "upper_mark_eV": -1.4}}, "states_at_the_fermi_level_per_eV_per_atom": 0.28, "mean_states_per_eV_per_atom_in_ranges_from_the_fermi_level": {"−1.5 to 0 eV": 0.7, "−0.3 to 0 eV": 0.4, "0 to 0.3 eV": 0.37, "0 to 1.5 eV": 0.61}, "shares_at_the_fermi_level_percent": {"Co 3d": 53, "Si 3p": 22, "La 5d": 13, "La 4f": 2, "the rest": 10}, "states_at_the_fermi_level_per_eV_per_atom_of_its_element": {"La 5d": 0.33, "La 4f": 0.055, "Co 3d": 0.33, "Si 3p": 0.14}}, "structure": {"cell": {"a": 7.863, "c": 4.144}, "sites": [["La", "2a", 0, 0, 0], ["Co", "8h", 0.1135, 0.3934, 0], ["Si", "8h", 0.21, 0.6635, 0]], "relaxed_in": "r²SCAN", "starting_structure": "a calculated one from the Alexandria database"}, "ground_state": {"method": "r²SCAN", "program": "our DFT code", "energy_above_hull_meV_per_atom": 72, "magnetic_order": "antiferromagnetic", "kind_of_order_is_decided_in_this_method": false}, "notes_on_the_results": {"notes": ["Within 1.5 eV of the Fermi level the density of states, per eV and atom and averaged over about 0.1 eV, is highest (1.27) at −1.35 eV. Within 1.5 eV of the Fermi level it is lowest (0.26) at +0.10 eV.", "The remaining notes are on the crystal's structure and ground state.", "The magnetic order is undecided, since the lowest states are too close to rank with confidence.", "In its magnetic order, a distortion strains the crystal by up to 0.3%, which is averaged out in the structure that is given."]}, "run_times": {"this_property": ["Our DFT code, r²SCAN single point with density of states (18 atoms, 324 k-points, 1,734-point k-mesh for the density of states, spin-polarised): 5.2 min on 16 vCPUs (Intel Xeon)."]}}